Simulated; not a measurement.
{"formula": "LaPu2I6", "space_group": "C2/m", "property": "plasma frequency and Fermi velocity", "method": {"name": "r²SCAN+rVV10", "program": "The DFT code and BoltzTraP2 26.3.1", "known_error": "In our tests on 28 metals, its plasma frequencies missed the measured ones by 13% in the median and were mostly too high, most of all in the magnets Fe and FeSn, at 1.7 and 2.6 times the measured."}, "notes": ["BoltzTraP2 interpolated the bands from 1472 irreducible k-points. The sums over the Fermi surface are at 300 K, without spin–orbit coupling. The plasma frequency is Drude's, unscreened. All electrons are taken to have one mean free path λ, which isn't calculated. Correlations that make electrons heavier are left out.", "In reality an actinide's 5f bands are much changed by spin–orbit coupling and by correlation, which are left out, so these figures are only a rough guide wherever those bands reach the Fermi level.", "These are the figures of the magnetic order that is given, and can change much with that order.", "The remaining notes are on the crystal's structure and ground state.", "A partly filled 5f shell has several states in r²SCAN, and a calculation can end in one that is up to 0.1 eV per atom above the lowest, with another gap and another ranking of the magnetic orders. In our tests, r²SCAN's volumes for metals with moments on plutonium ran from 6% too small to 10% too large.", "The ground state's moments on plutonium are the spins alone, without the orbital moments that spin–orbit coupling brings. The real moments on plutonium, and their order, may be quite different, and in many such metals they vanish.", "DFT can miss strong correlation in the 5f bands of plutonium, so the real states at the Fermi level may be quite different.", "Without a U, r²SCAN+rVV10 can turn an insulating oxide or halide with moments into a metal.", "r²SCAN+rVV10 can give a metal moments that are too large, or that the real one lacks, and can choose the wrong order."], "caution": "Some of these results are doubtful; see the notes after them.", "values": {"plasma_frequency_eV": 1.03, "rms_fermi_velocity_1e5_m_per_s": 1.54, "resistivity_times_mean_free_path_1e-16_ohm_m2": 103, "lowest_plasma_frequency_eV": 0.18, "highest_plasma_frequency_eV": 1.7, "resistivity_times_mean_free_path_along_best_axis_1e-16_ohm_m2": 42.6, "resistivity_times_mean_free_path_along_worst_axis_1e-16_ohm_m2": null, "spin_polarisation_of_current_percent": -43}, "structure": {"cell": {"a": 16.849, "b": 4.172, "c": 10.533, "beta": 107.76}, "sites": [["La", "2a", 0, 0, 0], ["Pu", "4i", 0.3169, 0, 0.6396], ["I", "4i", 0.0309, 0, 0.3148], ["I", "4i", 0.3215, 0, 0.3426], ["I", "4i", 0.3491, 0, 0.9645]], "relaxed_in": "r²SCAN+rVV10", "starting_structure": "a calculated one from the Alexandria database"}, "ground_state": {"method": "r²SCAN+rVV10", "program": "dft", "energy_above_hull_meV_per_atom": 46, "magnetic_order": "ferromagnetic", "kind_of_order_is_decided_in_this_method": false}, "notes_on_the_results": {"notes": ["The plasma frequency is 1.70 eV along b, 0.51 at 23° from [101] and 0.18 at 4° from [10−1], with a root mean square of 1.03.", "The resistivity times λ is 42.6 × 10⁻¹⁶ Ω m² along b, 192 at 26° from [101] and 3000 along [10−1], with a harmonic mean of 103. A product of over 999 isn't given as a value, since it is only rough, and the k-mesh's noise can make it far too low.", "The mean plasma frequency is 0.55 eV for the majority spin and 0.87 eV for the minority spin, which add in squares. In these sums the two spins have 0.62 and 0.04 states per eV and atom, with root-mean-square velocities of 0.86 and 5.04 × 10⁵ m/s. With one relaxation time, the current's spin polarisation is 43%, in favour of the minority spin.", "A plasma frequency under 0.2 eV may be mostly the k-mesh's noise.", "Its free electrons move almost only along one direction. Such a metal often opens a gap by a Peierls distortion, which needs a larger cell or less symmetry than the relaxation allows.", "The remaining notes are on the crystal's structure and ground state.", "The crystal's relaxation moved far from the starting structure.", "The magnetic order is undecided, since the lowest states are too close to rank with confidence."]}, "run_times": {"this_property": ["r²SCAN+rVV10 single point with band energies, 9 runs (9 atoms, 288 k-points, spin-polarised): from 91 s (bands at 320 k-points) to 5.0 min (bands at 427 k-points) on 16 vCPUs, summing to 31 min.", "BoltzTraP2, band interpolation and Boltzmann transport, 4 runs (9 atoms): from 3 s (9 bands, 209 irreducible k-points) to 8 s (9 bands, 1,472 irreducible k-points) on 4 vCPUs (AMD EPYC), summing to 18 s.", "Together these used 8.3 vCPU-hours."]}}